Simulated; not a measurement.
{"formula": "K3PaPu2S6", "space_group": "C2/m", "property": "Bader charges", "method": {"name": "r²SCAN+rVV10, with Bader's analysis of the density", "program": "our DFT code", "known_error": "In our tests on over 100 crystals, our DFT code's and VASP's mean charges of an element differed by 0.01 e in the median, and by about 0.3 e at most, in perchlorates, where our DFT code's match a calculation with all the electrons."}, "notes": ["A Bader charge is not an oxidation state: in a salt it's usually smaller, and in an alloy it also counts how the atoms share the space.", "Our own script averages the atoms' charges, and gives any maximum of the density on a bond between two like atoms of a non-metal or metalloid to those atoms.", "Electrons between the atoms, as in an electride, count as an atom's unless the density has a maximum there.", "The values leave out spin–orbit coupling.", "The remaining notes are on the crystal's structure and ground state.", "Few compounds of Pa have been made, so a missing competing phase is likelier than usual.", "A partly filled 5f shell has several states in r²SCAN, and a calculation can end in one that is up to 0.1 eV per atom above the lowest, with another gap and another ranking of the magnetic orders.", "The ground state's moments on protactinium and plutonium are the spins alone, without the orbital moments that spin–orbit coupling brings. The real moments on protactinium and plutonium, and their order, may be quite different, or they may vanish.", "r²SCAN puts the filled 5f levels of protactinium and plutonium too high and the empty ones too low, which can close a gap, and then makes its magnetic order unreliable.", "r²SCAN+rVV10 can give a metal moments that are too large, or that the real one lacks, and can choose the wrong order."], "caution": "The crystal's structure or ground state is in some doubt; see the notes after the results.", "values": {"mean_charges_e": {"K": 0.8, "Pa": 2.18, "Pu": 1.69, "S": -1.33}, "mean_basin_volumes_Å3": {"K": 20.9, "Pa": 20.7, "Pu": 21.6, "S": 32.5}}, "structure": {"cell": {"a": 7.134, "b": 12.427, "c": 7.638, "beta": 108.31}, "sites": [["K", "2a", 0, 0, 0], ["K", "4g", 0, 0.3312, 0], ["Pa", "2d", 0, 0.5, 0.5], ["Pu", "4h", 0, 0.1665, 0.5], ["S", "4i", 0.2436, 0, 0.707], ["S", "8j", 0.2308, 0.338, 0.7078]], "relaxed_in": "r²SCAN+rVV10", "starting_structure": "a calculated one from the Alexandria database"}, "ground_state": {"method": "r²SCAN+rVV10", "program": "our DFT code", "energy_above_hull_meV_per_atom": 6, "magnetic_order": "ferromagnetic", "kind_of_order_is_decided_in_this_method": false}, "notes_on_the_results": {"notes": ["The remaining notes are on the crystal's structure and ground state.", "The magnetic order is undecided, since the lowest states are too close to rank with confidence."]}, "run_times": {"this_property": ["Our DFT code, r²SCAN+rVV10 single point with Bader charges (12 atoms, 294 k-points, spin-polarised): 4.2 min on 16 vCPUs (Intel Xeon)."]}}